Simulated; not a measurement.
{"subject": "Diffusion of one Re adatom on Mg(0001)", "series": ["Adatoms on Mg(0001), in which the adatom changes", "Re adatoms on metals' close-packed faces, in which the substrate's metal changes"], "substrate": "The cell has Mg₆₄ and one adatom, in 12.71 × 12.71 Å at 60°, and is 23.2 Å high. It was cut from the hcp crystal (a = 3.177 Å in r²SCAN+rVV10, and r²SCAN+rVV10's c/a of 1.618), with close-packed rows along x, and its lowest 32 atoms are held. The clean slab was relaxed in each semilocal method, also from one random shake, which found nothing lower by over 0.02 eV. No other reconstruction was tried, whatever the real face does.", "method": {"r²SCAN+rVV10": "Plane-wave PAW in the DFT code, with a cutoff of 450 eV (the middle of a smooth one), 3 × 3 k-points centred on Γ, Gaussian smearing of 0.15 eV extrapolated to zero, and a dipole correction. Spin is collinear, with a free moment. Each site and saddle is converged to 0.03 eV/Å on DFT's own forces, and each saddle's DFT curvature along its path is negative or nearly zero, unless a doubt says otherwise. Forces had an SCF tolerance of 1e-6 eV an atom, which is looser than the default. Each energy had the default, and the program's search for lower electronic states.", "PBEsol": "Converged in the same way at its own lattice constant (-0.0%), with a cutoff of 420 eV. r²SCAN+rVV10's points didn't give its barriers, so it had a search of its own, from those paths.", "RPBE": "Converged in the same way at its own lattice constant (+1.7%), with a cutoff of 420 eV. Its points began at r²SCAN+rVV10's, and it had no search of its own for other sites or paths.", "search": "The learned potential PET-MAD-S v1.6.0 and then PET-OMat-S v1.0.0, corrected to this case's 31 r²SCAN+rVV10 points, proposed the structures. From 6 unlike places it found 1 site and traced 2 paths between sites, and 2 exchanges with one surface atom, of which DFT followed the lowest if it came within about 0.6 eV of the hops. Every energy here is DFT's, but which sites a saddle joins, and the stability of each point in other directions, rest on that corrected potential.", "left_out": "The energies have no zero-point or thermal part, and no spin–orbit coupling. The cell is neutral, and the surface has no defects but those named."}, "known_errors": ["Against 87 measured barriers on flat faces, mostly of metals, r²SCAN+rVV10's median error is 26% (0.08 eV), more often too high than too low, which misses our mark of 20%. Between cases that share an adatom or a substrate and differ by over 0.1 eV, it has the right order in 169 of 186 pairs, with a mean error of 47% of the mean difference. The measurements have errors too, and those of different laboratories sometimes differ severalfold. On the 67 that all three have, the median errors are 25% in r²SCAN+rVV10, 26% in PBEsol and 19% in RPBE.", "Against 26 measured adsorption energies of metal atoms, nearly all on metals, r²SCAN+rVV10's median error is 26% (0.53 eV; always guessing the measured median gives 15%), and it binds too strongly in 21. That misses our mark of 10%.", "A harder search from other starts, begun on another potential, was made for 24 random cases of this sort. It changed none of 31 barriers by over 0.03 eV, and 2 more had a value in only one of the searches. Rearranged structures are only met by chance, and it met one over 0.1 eV below the usual search's lowest in 1 of those cases. In one its lowest site was 1.6 eV (20%) higher.", "In 15 random cases on flat metals, two more layers with a finer k-mesh and more vacuum changed barriers by a mean of 0.01 eV (2% of their mean size) and at most 0.03 eV, and adsorption energies by a mean of 0.04 eV (1% or less of their mean size) and at most 0.14 eV. In 1 case the larger cell gave no barrier. In one more the two cells' lowest sites were unlike structures, 2.8 eV apart.", "In 11 random cases on flat metals, a wider cell changed barriers by a mean of 0.01 eV (3% of their mean size) and at most 0.07 eV, and adsorption energies by a mean of 0.04 eV (1% of their mean size) and at most 0.11 eV. In one more the two cells' lowest sites were unlike structures, 1.1 eV apart."], "meanings": "An adsorption energy is from the clean slab and the free atom, and is negative where the atom binds. A barrier for hopping is the highest saddle on the lowest route that was found from the adatom's lowest site to a copy of it, less that site's energy. A structure counts as rearranged, and not as a site, if an atom of the slab has left its place, or if the adatom lies over 2 Å below where it would touch the slab from above (by covalent radii). In an exchange the adatom takes a surface atom's place, and that atom becomes the adatom. Its barrier also counts from the lowest site.", "doubts": ["Some of these results are doubtful; see the notes after them."], "energies_eV": {"barrier for hopping, in the easiest direction": {"r²SCAN+rVV10": 0.108, "PBEsol": 0.039, "RPBE": 0.116}, "barrier for exchange with a surface atom": {"r²SCAN+rVV10": 0.099, "PBEsol": 0.04, "RPBE": 0.089}, "adsorption energy": {"r²SCAN+rVV10": -2.338, "PBEsol": -2.857, "RPBE": -1.98}, "energy after an exchange, from the adatom's lowest site": {"r²SCAN+rVV10": -3.167}, "adsorption energy in the rearranged structure": {"r²SCAN+rVV10": -4.195}}, "agreement_between_methods": ["The barrier for hopping spans 0.077 eV among these 3 methods, or 88% of their mean size.", "The adsorption energy spans 0.877 eV among these 3 methods, or 37% of their mean size.", "Of the easiest hop and exchange, exchange is lower in RPBE, while the two lie within 0.02 eV in r²SCAN+rVV10 and PBEsol.", "They agree on the sign of each energy that more than one of them gives."], "rates_per_second": {"about": "At 25, 100, 250 and 400 °C, for crossing one copy of that saddle from the site that its barrier counts from, by transition-state theory with no tunnelling or recrossing. Every method takes r²SCAN+rVV10's prefactors, which treat the adatom alone, on a held slab, as a quantum harmonic oscillator. The prefactors haven't been checked against measurements, and an error of 0.1 eV in a barrier changes a rate 49-fold at 25 °C and 5.6-fold at 400 °C.", "hopping, in the easiest direction": {"prefactor": "1.5e12, 1.5e12, 1.5e12, 1.5e12 (from vibrations of 1.6, 2.2 and 2.7 THz at the site, and 2.3 and 2.8 THz across the saddle)", "note": "The barrier is under 3 kT from 25 °C in PBEsol, and from 250 °C in r²SCAN+rVV10 and RPBE. The motion is then no longer by separate hops, and the rate is only a scale.", "r²SCAN+rVV10": "2.2e10, 5.2e10, 1.4e11, 2.3e11", "PBEsol": "3.3e11, 4.4e11, 6.3e11, 7.6e11", "RPBE": "1.6e10, 4.1e10, 1.1e11, 2.0e11", "fastest_over_slowest": "20, 11, 5.5, 3.8"}, "exchange with a surface atom": {"prefactor": "1.5e12, 1.5e12, 1.5e12, 1.5e12 (assumed to be that for hopping in the easiest direction, so these rates may be tenfold off or more)", "note": "The barrier is under 3 kT from 25 °C in PBEsol, and from 100 °C in RPBE, and from 250 °C in r²SCAN+rVV10. The motion is then no longer by separate hops, and the rate is only a scale.", "r²SCAN+rVV10": "3.2e10, 6.9e10, 1.7e11, 2.7e11", "PBEsol": "3.2e11, 4.3e11, 6.2e11, 7.5e11", "RPBE": "4.7e10, 9.4e10, 2.1e11, 3.2e11", "fastest_over_slowest": "9.9, 6.3, 3.7, 2.8"}}, "routes_in_r²SCAN+rVV10": {"barrier for hopping, in the easiest direction": "Routes of this height span the whole plane. On the corrected potential one of them has 2 moves, of 1.6 and 1.6 Å, and advances by (-1.6, 2.8) Å.", "barrier for exchange with a surface atom": "On the corrected potential the Mg atom that is pushed out ends 1.6 Å from where the adatom was."}, "sites_and_saddles_in_r²SCAN+rVV10": {"lowest site": {"place": "a bridge", "nearest_neighbours_A": "1 Mg at 2.64, 1 Mg at 2.65, 1 Mg at 2.87, 1 Mg at 2.90", "height_over_the_clean_slab's_outermost_atom_A": 1.64, "most_displaced_atom_of_the_slab": "Mg, by 0.37 Å", "adatom's_Hirshfeld_moment_muB": 3.22, "cell's_moment_muB": 2.93, "change_in_the_work_function_eV": -0.05, "atoms_around_the_adatom_A": "Re 0.00 0.00 0.00; Mg 1.81 -0.01 -1.93; Mg -1.82 -0.01 -1.92; Mg 0.00 2.52 -1.38; Mg 0.00 -2.53 -1.42; Mg 0.00 0.88 -4.31"}, "saddle of the hop": {"energy_over_the_lowest_site_eV": 0.108, "nearest_neighbours_A": "1 Mg at 2.56, 2 Mg at 2.73", "height_over_the_clean_slab's_outermost_atom_A": 1.43, "most_displaced_atom_of_the_slab": "Mg, by 0.72 Å", "adatom's_Hirshfeld_moment_muB": 3.15, "cell's_moment_muB": 2.92, "change_in_the_work_function_eV": -0.01, "adatom's_rough_share_of_the_motion_along_the_path": 0.58, "atoms_around_the_adatom_A": "Re 0.00 0.00 0.00; Mg 1.35 0.78 -2.03; Mg -0.68 -2.21 -1.44; Mg -2.26 0.52 -1.44; Mg 2.36 -1.95 -1.13; Mg -0.51 3.02 -1.13"}, "saddle of the exchange": {"energy_over_the_lowest_site_eV": 0.099, "nearest_neighbours_A": "1 Mg at 2.58, 1 Mg at 2.71, 1 Mg at 2.75, 1 Mg at 3.06", "height_over_the_clean_slab's_outermost_atom_A": 1.36, "most_displaced_atom_of_the_slab": "Mg, by 0.85 Å", "adatom's_Hirshfeld_moment_muB": 3.16, "cell's_moment_muB": 3.05, "change_in_the_work_function_eV": -0.01, "adatom's_rough_share_of_the_motion_along_the_path": 0.35, "atoms_around_the_adatom_A": "Re 0.00 0.00 0.00; Mg 1.53 -0.66 -1.96; Mg -2.32 -0.34 -1.36; Mg -0.67 2.34 -1.28; Mg -0.50 -2.80 -1.15; Mg 2.40 2.13 -1.20; Mg -0.55 0.48 -3.93"}, "end of the exchange": {"energy_over_the_lowest_site_eV": -3.167, "nearest_neighbours_A": "1 Mg at 2.50, 3 Mg at 2.78, 6 Mg at 2.96", "height_over_the_clean_slab's_outermost_atom_A": -0.53, "most_displaced_atom_of_the_slab": "Mg, by 1.97 Å, with its neighbours 1 Re at 2.50 Å", "place": "in the place of the atom that it pushed out", "adatom's_Hirshfeld_moment_muB": 0.0, "change_in_the_work_function_eV": -0.43, "atoms_around_the_adatom_A": "Re 0.00 0.00 0.00; Mg -0.01 0.00 2.50; Mg 1.55 0.90 -2.12; Mg 0.00 -1.79 -2.13; Mg -1.55 0.90 -2.13; Mg 2.92 0.00 0.47; Mg -2.92 0.00 0.47; Mg 1.46 2.53 0.47; Mg 1.46 -2.53 0.47; Mg -1.46 2.53 0.47; Mg -1.46 -2.53 0.47"}, "rearranged structure": {"energy_over_the_lowest_site_eV": -1.857, "nearest_neighbours_A": "1 Mg at 2.75, 1 Mg at 2.76, 1 Mg at 2.79, 1 Mg at 2.85, 1 Mg at 2.89, 1 Mg at 2.97, 1 Mg at 2.98, 1 Mg at 3.00, 1 Mg at 3.03", "height_over_the_clean_slab's_outermost_atom_A": -0.55, "most_displaced_atom_of_the_slab": "Mg, by 2.79 Å, with its neighbours 1 Re at 2.85, 2 Mg at 2.89, 1 Mg at 2.92, 1 Mg at 2.94, 1 Mg at 3.11, 1 Mg at 3.27 Å", "adatom's_Hirshfeld_moment_muB": 1.38, "cell's_moment_muB": 1.44, "change_in_the_work_function_eV": -0.26, "atoms_around_the_adatom_A": "Re 0.00 0.00 0.00; Mg 1.55 0.86 -2.11; Mg -1.58 0.86 -2.09; Mg 0.01 -1.80 -2.13; Mg -1.42 -2.44 0.35; Mg 1.42 2.46 0.51; Mg 2.93 -0.04 0.50; Mg -1.51 2.52 0.51; Mg 1.46 -2.57 0.52; Mg -2.98 -0.01 0.54; Mg -0.01 3.61 -2.08"}}, "in_the_other_searches": {"PBEsol": {"lowest site": {"place": "a bridge", "nearest_neighbours_A": "2 Mg at 2.59, 1 Mg at 2.79, 1 Mg at 2.80", "size_of_the_adatom's_moment_muB": 2.55}, "saddle of the easiest hop": {"nearest_neighbours_A": "1 Mg at 2.53, 1 Mg at 2.64, 1 Mg at 2.72, 1 Mg at 2.87", "size_of_the_adatom's_moment_muB": 2.42}}}, "clean_surface": {"work_function_eV": {"r²SCAN+rVV10": 3.96, "PBEsol": 3.86, "RPBE": 3.73}}, "free_atom": {"moment_muB": {"r²SCAN+rVV10": 5.0, "PBEsol": 5.0, "RPBE": 5.0}}, "notes_on_the_results": {"doubts": ["The search met a structure in which the atom has gone beneath the surface, or displaced or reacted with its atoms, and which is 1.86 eV lower in r²SCAN+rVV10 and 3.62 eV lower in PBEsol. So any barriers are those of a metastable adatom, and the barrier to that structure, which wasn't calculated, may be lower."]}, "run_times": ["r²SCAN+rVV10 relaxation of a bulk metal in the DFT code (2 atoms): 15 s on 8 vCPUs (AMD EPYC).", "r²SCAN+rVV10 relaxation of a clean slab (64 atoms): 142 s on 16 vCPUs (AMD EPYC).", "search for sites and paths on the learned potential PET-MAD-S v1.6.0 (65 atoms): 177 s on 8 vCPUs (Intel Xeon).", "r²SCAN+rVV10 single points that steer the search in the DFT code, 10 runs (65 atoms): 12 to 20 s each on one H100.", "search for sites and paths on the learned potential PET-OMat-S v1.0.0, corrected to the DFT points so far, 7 runs (65 atoms): 154 to 444 s each on 8 vCPUs (AMD EPYC, Intel Xeon).", "r²SCAN+rVV10 points that settle a minimum, and its search for lower states, in the DFT code, 3 runs (65 atoms): 29 to 40 s each on one H100.", "r²SCAN+rVV10 points that settle a saddle, and its search for lower states, in the DFT code, 3 runs (65 atoms): 40 to 52 s each on one H100.", "r²SCAN+rVV10 single point of a clean slab, with the search for lower states, in the DFT code (64 atoms): 157 s on 16 vCPUs (AMD EPYC).", "r²SCAN+rVV10 states of a free atom in the DFT code (1 atoms): 34 s on 8 vCPUs (AMD EPYC).", "r²SCAN+rVV10 single points for the adatom's vibrations in the DFT code, 2 runs (65 atoms): 27 to 29 s each on one H100.", "PBEsol relaxation of a bulk metal in the DFT code (2 atoms): 7 s on 8 vCPUs (AMD EPYC).", "PBEsol relaxation of a clean slab, 2 runs (64 atoms): 26 to 138 s each on 16 vCPUs (AMD EPYC, Intel Xeon).", "PBEsol single point of a clean slab, with the search for lower states, in the DFT code (64 atoms): 162 s on 16 vCPUs (Intel Xeon).", "PBEsol states of a free atom in the DFT code (1 atoms): 11 s on 8 vCPUs (AMD EPYC).", "PBEsol points that settle a minimum, and its search for lower states, in the DFT code, 2 runs (65 atoms): 23 to 30 s each on one H100.", "PBEsol points that settle a saddle, and its search for lower states, in the DFT code, 4 runs (65 atoms): 21 to 62 s each on one H100.", "PBEsol single points that steer the search in the DFT code, 3 runs (65 atoms): 9 to 26 s each on one H100.", "RPBE relaxation of a bulk metal in the DFT code (2 atoms): 7 s on 8 vCPUs (AMD EPYC).", "RPBE relaxation of a clean slab, 2 runs (64 atoms): 17 to 274 s each on 16 vCPUs (AMD EPYC, Intel Xeon).", "RPBE single point of a clean slab, with the search for lower states, in the DFT code (64 atoms): 136 s on 16 vCPUs (AMD EPYC).", "RPBE states of a free atom in the DFT code (1 atoms): 10 s on 8 vCPUs (AMD EPYC).", "RPBE points that settle a minimum, and its search for lower states, in the DFT code (65 atoms): 22 s on one H100.", "RPBE points that settle a saddle, and its search for lower states, in the DFT code, 3 runs (65 atoms): 33 to 42 s each on one H100."]}